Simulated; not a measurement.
{"formula": "MgZr6Zn23", "space_group": "Fm-3m", "property": "electric field gradients and quadrupole couplings", "method": {"name": "r²SCAN", "program": "dft", "known_error": "In our tests on 74 crystals, 83 quadrupole couplings of various elements lay typically 10% from the measured ones, and within 25% four times in five, though small ones can be far off."}, "notes": ["The gradients are for atoms at rest. Vzz is the tensor's principal value of largest size. A coupling is the size of eQVzz/h, for the isotope's tabulated quadrupole moment Q (Stone, IAEA, INDC(NDS)-0833, 2021). A site's number counts its element's sites in the structure's order."], "caution": "Some of these results are doubtful; see the notes after them.", "values": {"sites": {"Mg": {"Vzz_1e21_V_per_m2": 0.0}, "Zr": {"Vzz_1e21_V_per_m2": 3.76, "asymmetry": 0.0, "isotope": "91Zr", "quadrupole_coupling_size_MHz": 16.0, "highest_NQR_line_MHz": 4.8}, "Zn1": {"Vzz_1e21_V_per_m2": 0.0}, "Zn2": {"Vzz_1e21_V_per_m2": -3.49, "asymmetry": 0.01, "Vzz_axis": "along ⟨110⟩", "isotope": "67Zn", "quadrupole_coupling_size_MHz": 10.3, "highest_NQR_line_MHz": 3.09}, "Zn3": {"Vzz_1e21_V_per_m2": 1.64, "asymmetry": 0.0, "Vzz_axis": "along ⟨111⟩ (towards a neighbouring Mg)", "isotope": "67Zn", "quadrupole_coupling_size_MHz": 4.83, "highest_NQR_line_MHz": 1.45}, "Zn4": {"Vzz_1e21_V_per_m2": 4.12, "asymmetry": 0.0, "Vzz_axis": "along ⟨111⟩", "isotope": "67Zn", "quadrupole_coupling_size_MHz": 12.2, "highest_NQR_line_MHz": 3.65}}}, "structure": {"cell": {"a": 12.373}, "sites": [["Mg", "4a", 0, 0, 0], ["Zr", "24e", 0.2765, 0, 0], ["Zn", "4b", 0.5, 0.5, 0.5], ["Zn", "24d", 0, 0.25, 0.25], ["Zn", "32f", 0.1318, 0.1318, 0.1318], ["Zn", "32f", 0.345, 0.345, 0.345]], "relaxed_in": "r²SCAN", "starting_structure": "a guess, made by putting other elements into another crystal's structure, and relaxing or resizing it with learned potentials"}, "ground_state": {"method": "r²SCAN", "program": "dft", "energy_above_hull_meV_per_atom": 0, "magnetic_order": "none"}, "notes_on_the_results": {"notes": ["At Zr, a coarser mesh of k-points may change the gradient by up to a quarter, or by 0.04 × 10²¹ V/m² where it is small."]}, "run_times": {"this_property": ["r²SCAN single point with electric field gradients (30 atoms, 6×6×6 k-mesh): 14 s on 16 vCPUs (Intel Xeon).", "r²SCAN single point with electric field gradients (30 atoms, 5×5×5 k-mesh): 28 s on 4 vCPUs (Intel Xeon).", "Together these used 5.6 vCPU-minutes."]}}